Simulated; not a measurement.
{"formula": "LaPtGa4", "space_group": "Cmcm", "property": "electric field gradients and quadrupole couplings", "method": {"name": "r²SCAN", "program": "dft", "known_error": "These runs use's own PAW data, which differ from the ground state's."}, "notes": ["The gradients are for atoms at rest. Vzz is the tensor's principal value of largest size. A coupling is the size of eQVzz/h, for the isotope's tabulated quadrupole moment Q (Stone, IAEA, INDC(NDS)-0833, 2021). A site's number counts its element's sites in the structure's order.", "Spin–orbit coupling is left out, which can move the gradients at and beside Pt. In our tests it moved some heavy elements' by next to nothing, and Bi's in Bi₂Se₃ by over half.", "We haven't compared a gradient at Pt with measurement, so the known error doesn't cover it."], "caution": "Some of these results are doubtful; see the notes after them.", "values": {"sites": {"La": {"Vzz_1e21_V_per_m2": 7.05, "asymmetry": 0.13, "isotope": "139La", "quadrupole_coupling_size_MHz": 35.1, "highest_NQR_line_MHz": 7.51}, "Pt": {"Vzz_1e21_V_per_m2": 5.71, "asymmetry": 0.5, "Vzz_axis": "along c"}, "Ga1": {"Vzz_1e21_V_per_m2": -5.45, "asymmetry": 0.88, "isotope": "69Ga", "quadrupole_coupling_size_MHz": 22.5, "highest_NQR_line_MHz": 12.6}, "Ga2": {"Vzz_1e21_V_per_m2": -11.6, "asymmetry": 0.25, "isotope": "69Ga", "quadrupole_coupling_size_MHz": 47.8, "highest_NQR_line_MHz": 24.2}, "Ga3": {"Vzz_1e21_V_per_m2": 5.83, "asymmetry": 0.71, "isotope": "69Ga", "quadrupole_coupling_size_MHz": 24.1, "highest_NQR_line_MHz": 13.0}}}, "structure": {"cell": {"a": 4.356, "b": 15.932, "c": 6.697}, "sites": [["La", "4c", 0, 0.3815, 0.25], ["Pt", "4c", 0, 0.7199, 0.25], ["Ga", "4a", 0, 0, 0], ["Ga", "4c", 0, 0.5663, 0.25], ["Ga", "8f", 0, 0.1821, 0.0521]], "relaxed_in": "r²SCAN", "starting_structure": "a calculated one from the Alexandria database"}, "ground_state": {"method": "r²SCAN", "program": "dft", "energy_above_hull_meV_per_atom": 56, "magnetic_order": "none"}, "notes_on_the_results": {"notes": ["At Pt, a coarser mesh of k-points changes the gradient by 10%.", "By Löwdin's projections in the DFT code, Pt's d orbitals hold 8.94 electrons, and dxy + dx²−y² − (dxz + dyz)/2 − dz² is −0.03, with z along the axis of Vzz. These counts move charge from anions to cations, so they compare only between sites with like neighbours, and to about 0.03 electron. A positive imbalance makes Vzz more positive, but uneven p orbitals, which aren't counted, often outweigh it.", "The gradient at Pt is what is left of large parts that cancel.", "At La, Ga1, Ga2 and Ga3, a coarser mesh of k-points may change the gradient by up to a quarter, or by 0.04 × 10²¹ V/m² where it is small.", "Where the asymmetry is near 1, Vzz's sign and axis say little."]}, "run_times": {"this_property": ["r²SCAN single point with electric field gradients (12 atoms, 800 k-points): 45 s on 4 vCPUs (Intel Xeon).", "r²SCAN single point with electric field gradients on a coarser k-mesh as a check (12 atoms, 384 k-points): 90 s on 4 vCPUs (Intel Xeon).", "r²SCAN single point (12 atoms, 384 k-points): 16 s on 16 vCPUs (AMD EPYC).", "Together these used 13 vCPU-minutes."]}}